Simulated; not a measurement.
{"formula": "CaYSn2", "space_group": "Amm2", "property": "relaxed structure and formation energy", "method": {"name": "r²SCAN", "program": "dft", "known_error": "On alloys and other crystals with few anions or none in our tests, it missed measured formation enthalpies by 0.05 eV per atom and volumes by 1.5% on average. Its competing phases and elements may have used any of our builds. Put on one zero, their energies agreed within 0.13 meV per atom in nine of ten, but about one magnetic run in fifty ended in another state."}, "notes": ["A learned potential took the relaxation's first steps, and DFT finished it. No distortion of lower symmetry was looked for, except any that an order of spins or orbitals brings, so the crystal may be unstable against one.", "The values with spin–orbit coupling rest on a further run, with no atom moved. All the others leave it out.", "The hull is built from a list of measured and predicted phases of these elements, in the same method. Most of those were relaxed by a learned potential and then loosely by DFT, which in a few left the potential's cell as it was.", "In our tests the cohesive energies of 22 transition metals missed by 0.4 eV per atom on average, and a compound carries its elements' errors in proportion.", "The states at the Fermi level are averaged over about 0.1 eV.", "A label such as Sn1 counts that element's sites, in the structure's order.", "Our list of phases has no other structure of this formula, so none was compared.", "r²SCAN puts grey tin, the reference for Sn, about 0.1 eV per atom too far below white tin, the metal (against the real difference in Mehl et al., arXiv:2010.07168). So a metal's formation energy can be about 0.1 eV too high for each Sn atom, as our fit to measured intermetallics also finds, with a wide scatter. That changes its energy above the hull only where elemental Sn is a competing phase."], "values": {"formation_energy_eV_per_atom": -0.759, "energy_above_hull_meV_per_atom": 42, "cohesive_energy_eV_per_atom": 3.94, "band_gap_eV": 0.0, "states_at_fermi_level_per_eV_per_atom": 0.62, "unenhanced_sommerfeld_coefficient_mJ_per_K2_per_mol_of_atoms": 1.45, "density_g_per_cm3": 5.31, "volume_Å3_per_atom": 28.63, "magnetic_order": "none", "formation_energy_with_spin_orbit_eV_per_atom": -0.761, "band_gap_with_spin_orbit_eV": 0.0, "states_at_fermi_level_with_spin_orbit_per_eV_per_atom": 0.61, "dimensions_of_bonding": 3, "is_polar": true, "nearest_neighbours_Å": {"Sn–Sn": 2.96, "Ca–Sn": 3.14, "Y–Sn": 3.2}, "neighbours": {"Ca": "7 Sn (1 at 3.14, 4 at 3.21 and 2 at 3.50 Å) and 2 Y at 3.76 Å", "Y": "7 Sn (4 at 3.20, 1 at 3.21 and 2 at 3.44 Å) and 2 Ca at 3.76 Å", "Sn1": "2 Sn at 2.96 Å, 3 Ca (1 at 3.14 and 2 at 3.50 Å) and 4 Y at 3.20 Å", "Sn2": "2 Sn at 2.96 Å, 4 Ca at 3.21 Å and 3 Y (1 at 3.21 and 2 at 3.44 Å)"}, "lowest_mixture_of_other_formulas": [{"formula": "CaSn", "space_group": "Cmcm", "share_of_atoms": 0.5, "formation_energy_eV_per_atom": -0.75, "structure_is_from": "the Materials Project"}, {"formula": "YSn", "space_group": "Cmcm", "share_of_atoms": 0.5, "formation_energy_eV_per_atom": -0.853, "structure_is_by_analogy": true}], "energy_above_that_mixture_meV_per_atom": 42}, "structure": {"cell": {"a": 4.278, "b": 4.657, "c": 11.495}, "sites": [["Ca", "2a", 0, 0, 0], ["Y", "2b", 0.5, 0, 0.269], ["Sn", "2a", 0, 0, 0.7268], ["Sn", "2b", 0.5, 0, 0.5485]], "relaxed_in": "r²SCAN", "before_relaxation": {"source": "a calculated one from the Alexandria database", "space_group": "Amm2", "cell": {"a": 4.298, "b": 4.649, "c": 11.538}, "sites": [["Ca", "2a", 0, 0, 0], ["Y", "2b", 0.5, 0, 0.2691], ["Sn", "2a", 0, 0, 0.7269], ["Sn", "2b", 0.5, 0, 0.5472]]}}, "notes_on_the_results": {"notes": ["The formation energy is relative to fcc Ca, hcp Y (ferromagnetic in r²SCAN, unlike the real metal; the moments lower that metal by about 40 meV per Y atom) and grey Sn.", "No lower state came from starting with parallel or opposed spins. The first, coarse run had moments, which died in the relaxation."]}, "run_times": {"relaxation_and_ground_state": ["The learned potential PET-MAD, first guess at the structure, which DFT may not use (4 atoms): 9 s on 4 vCPUs (AMD EPYC).", "r²SCAN single point, 8 runs: from 6 s (4 atoms, 256 k-points, light settings) to 21 s (4 atoms, 256 k-points, spin-polarised, light settings) on 4 vCPUs, summing to 1.8 min.", "r²SCAN relaxation, 2 runs (4 atoms, 5 steps): 17 s (336 k-points, spin-polarised) and 27 s (1,760 k-points) on 16 vCPUs (Intel Xeon).", "r²SCAN single point with band energies (4 atoms, 400 k-points, bands at 304 k-points): 15 s on 4 vCPUs (AMD EPYC).", "r²SCAN single point with density of states (4 atoms, 1,500 k-points): 12 s on 16 vCPUs (Intel Xeon).", "r²SCAN+SOC single point with density of states (4 atoms, 1,500 k-points): 39 s on 16 vCPUs (AMD EPYC).", "Together these used 34 vCPU-minutes."]}}